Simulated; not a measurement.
{"formula": "La4Mg", "space_group": "I4/mmm", "property": "optical response and colour of a metal", "method": {"name": "r²SCAN", "program": "dft", "known_error": "In our tests on 21 metals, its reflectance near 633 nm missed the measured one by 4 percentage points in the median, but by 19 to 28 in copper, TiN and AuAl₂, and in an earlier test by 38 in VN."}, "notes": ["The spectrum is that of independent particles, without local fields or spin–orbit coupling. The free electrons' damping isn't calculated, but taken as 0.1 eV. The transitions between bands are smeared by 0.1 eV, and their lifetimes, which would smooth peaks and dips, are left out.", "A reflectance is a flat surface's at normal incidence, and the colour is that of its mirror reflection in daylight. They and ε are means over polarisations. The film is free-standing and has that mean ε, and the sunlight is AM1.5G. The sphere is far smaller than the wavelength, and a value for a range is a mean over photon energy.", "These are the figures of the magnetic order that is given, and can change much with that order. The plasma energy and colour can be far off if the moments are false. r²SCAN misplaces the f levels of La, so the transitions from or to them are unreliable.", "The lowest plasmon is taken as the first energy at which ε₁ rises through zero with an ε₂ under 2, or under 5 if that zero is sharp. The strongest peak of energy loss can lie far higher. Over 8 eV ε₁ often grazes zero, so the plasmon can be many eV wide, and another zero could have counted. Its energy hasn't been tested against measurement.", "The remaining notes are on the crystal's structure and ground state.", "r²SCAN can give a metal moments that are too large, or that the real one lacks, and can choose the wrong order."], "values": {"unscreened_plasma_energy_of_free_electrons_eV": 3.06, "least_unscreened_plasma_energy_over_polarisations_eV": 2.28, "polarisation_of_plasmon_and_onset": "across c", "lowest_plasmon_eV": 9.84, "interband_onset_eV": null, "reflectance_percent": {"450 nm": 66, "550 nm": 63, "633 nm": 63, "650 nm": 63}, "permittivity_at_633_nm": {"ε1": -7.8, "ε2": 22}, "interband_ε2": {"0.5 eV": 63, "0.75 eV": 48, "1 eV": 48, "1.25 eV": 40, "1.5 eV": 32, "2 eV": 21, "3 eV": 9.0, "5 eV": 3.1}, "plasmonic_quality_−ε1/ε2_at_633_nm": 0.35, "colour_CIELAB": {"L*": 84, "a*": -1, "b*": -2, "C*": 2}, "sunlight_absorbed_by_an_opaque_piece_percent": 35, "daylight_through_a_10_nm_film_percent": 21, "width_of_hyperbolic_range_eV": 0.0, "absorption_of_a_small_sphere_in_water_um2_per_um3": {"400 to 700 nm": 16, "700 to 1350 nm": 4.1}, "mean_interband_ε2_from_800_to_2500_nm": 45}, "structure": {"cell": {"a": 3.853, "c": 24.133}, "sites": [["La", "4e", 0, 0, 0.1958], ["La", "4e", 0, 0, 0.4117], ["Mg", "2a", 0, 0, 0]], "relaxed_in": "r²SCAN", "starting_structure": "a calculated one from the Materials Project"}, "ground_state": {"method": "r²SCAN", "program": "dft", "energy_above_hull_meV_per_atom": 0, "magnetic_order": "ferromagnetic"}, "notes_on_the_results": {"notes": ["The free electrons' plasma energy is 3.06 eV (3.4 across c and 2.3 along c). The plasmon is given for light polarised across c, where the crystal conducts best. That polarisation's ε₁ first rises through zero at 0.84 eV, but with an ε₂ of 46 that is too damped to count as a plasmon. The lowest zero that is sharp, or has little loss, is the plasmon at 9.84 eV.", "For light polarised across c, the ε₂ of the transitions between bands is already over 1 at 0.3 eV, the lowest energy that is looked at, so no onset is given. A clear window, in which it stays under 1 just above the plasmon, is looked for only where the plasmon lies under 5 eV.", "At 633 nm, depending on the polarisation, it reflects 62% across c and 65% along c, a contrast of 3 points.", "The absorption of a small sphere of it in water has no strong, clear peak between 0.5 and 5 eV, but rises to 176 μm² per μm³ by 5 eV. The sphere's plasmon needs ε₁ near −3.5 and a small ε₂.", "From 0.3 eV, the lowest energy that is looked at, to 0.84 eV, ε₁ is negative for one polarisation and positive for another, and that is the widest of several such stretches. But to count as hyperbolic it has to be larger in size than ε₂ in both, and no such range is 0.05 eV wide. Within that stretch it comes nearest at 0.40 eV, where ε is −13 + 78i across c and 13 + 76i along c."]}, "run_times": {"this_property": ["r²SCAN single point with independent-particle optics (5 atoms, 648 k-points, 125 bands, k·p interpolation between the k-points, spin-polarised): 3.2 min on 4 vCPUs (AMD EPYC)."]}}